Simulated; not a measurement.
{"formula": "BaSrCuGe", "space_group": "R3m", "property": "electric field gradients and quadrupole couplings", "method": {"name": "r²SCAN+rVV10", "program": "dft", "known_error": "In our tests on 74 crystals, 83 quadrupole couplings of various elements lay typically 10% from the measured ones, and within 25% four times in five, though small ones can be far off."}, "notes": ["The gradients are for atoms at rest. Vzz is the tensor's principal value of largest size. A coupling is the size of eQVzz/h, for the isotope's tabulated quadrupole moment Q (Stone, IAEA, INDC(NDS)-0833, 2021)."], "caution": "Some of these results are doubtful; see the notes after them.", "structure": {"cell": {"a": 4.347, "c": 25.379}, "sites": [["Ba", "3a", 0, 0, 0], ["Sr", "3a", 0, 0, 0.1654], ["Cu", "3a", 0, 0, 0.7539], ["Ge", "3a", 0, 0, 0.4192]], "relaxed_in": "r²SCAN+rVV10", "starting_structure": "a calculated one from the Alexandria database"}, "values": {"sites": {"Ba": {"Vzz_1e21_V_per_m2": -9.33, "asymmetry": 0.0, "isotope": "137Ba", "quadrupole_coupling_size_MHz": 53.2, "highest_NQR_line_MHz": 26.6}, "Sr": {"Vzz_1e21_V_per_m2": -1.49, "asymmetry": 0.0, "isotope": "87Sr", "quadrupole_coupling_size_MHz": 11.0, "highest_NQR_line_MHz": 1.83}, "Cu": {"Vzz_1e21_V_per_m2": 8.8, "asymmetry": 0.0, "Vzz_axis": "along c", "isotope": "63Cu", "quadrupole_coupling_size_MHz": 46.8, "highest_NQR_line_MHz": 23.4}, "Ge": {"Vzz_1e21_V_per_m2": -1.41, "asymmetry": 0.0, "isotope": "73Ge", "quadrupole_coupling_size_MHz": 6.7, "highest_NQR_line_MHz": 1.12}}}, "ground_state": {"method": "r²SCAN+rVV10", "program": "dft", "energy_above_hull_meV_per_atom": 113, "magnetic_order": "none"}, "notes_on_the_results": {"notes": ["By Löwdin's projections, Cu's d orbitals hold 9.72 electrons, and dxy + dx²−y² − (dxz + dyz)/2 − dz² is −0.03, with z along the axis of Vzz. These counts move charge from anions to cations, so they compare only between sites with like neighbours, and to about 0.03 electron. A positive imbalance makes Vzz more positive, but uneven p orbitals, which aren't counted, often outweigh it.", "At Ba, Sr and Ge, a coarser mesh of k-points may change the gradient by up to a quarter, or by 0.04 × 10²¹ V/m² where it is small."]}, "run_times": {"this_property": ["r²SCAN+rVV10 single point with electric field gradients, 2 runs (4 atoms): 17 s (3,200 k-points) and 38 s (8,788 k-points) on 16 vCPUs (AMD EPYC).", "r²SCAN+rVV10 single point (4 atoms, 1,728 k-points): 41 s on 4 vCPUs (AMD EPYC).", "Together these used 17 vCPU-minutes."]}}